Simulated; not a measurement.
{"formula": "AgCl", "space_group": "Fm-3m", "property": "the electronic and static permittivities, Born charges and optical vibrations at Γ", "method": {"name": "the dielectric response, starting from the crystal as relaxed in B3LYP", "program": "our DFT code", "run_in": "B3LYP", "as_run": ["Our DFT code calculated the response to a field and the vibrations at Γ by perturbation theory in B3LYP, for the relaxed crystal."], "by_quantity": ["birefringence: B3LYP, of the electrons alone, at long wavelengths; in size", "refractive index: B3LYP, of the electrons alone, at long wavelengths"], "in_general": "Perturbation theory gives the electronic permittivity and, except in most magnets, the Born charges. Where it can't take the ground state's functional, another stands in. Harmonic vibrations give the ions' part. Against measurements, r²SCAN's electronic permittivity was typically 5% off (HSE06's 2%), at worst 31% high or 66% low, and the top frequency 3%. Across 120 crystals, r²SCAN's static permittivity was typically 4% off below 20, and 21% above. Our DFT code gives the electrons' response and force constants. A repeat uses VASP. Our own scripts take slopes where runs give only forces or Berry phases, impose symmetry and sum rules, find the modes, and apply Gonze and Lee's formulas."}, "notes": ["Our DFT code calculated the response to a field and the vibrations at Γ by perturbation theory in B3LYP, for the relaxed crystal."], "values": {"electronic_permittivity": 3.99, "static_permittivity": 17.6, "refractive_index": 1.997, "birefringence": 0, "lowest_optical_vibration_at_Γ_in_cm⁻¹": 80, "highest_vibration_at_Γ_without_the_longitudinal_shift_in_cm⁻¹": 80, "highest_vibration_at_Γ_with_the_longitudinal_shift_in_cm⁻¹": 167}, "structure": {"cell": {"a": 5.718}, "sites": [["Ag", "4a", 0, 0, 0], ["Cl", "4b", 0.5, 0.5, 0.5]], "relaxed_in": "B3LYP", "starting_structure": "a measured one from the Crystallography Open Database"}, "notes_on_the_results": {"notes": ["Electronic permittivity ε∞, with the ions held: 3.99. Well below the gap and above the vibrations, the mean gives a refractive index of 1.997.", "Born charges in e, as means over directions: Ag +1.48, Cl −1.48.", "Static permittivity, with the ions free and the cell held: 17.6. The ions' part comes from the vibration at 80 cm⁻¹, whose kinetic energy is 75% Cl and 25% Ag.", "Optical vibrations at Γ, without the longitudinal shift, in cm⁻¹: 80* (×3). Those marked * are infrared-active. With the field that a long polar wave brings, the highest frequency in any direction is 167 cm⁻¹."]}, "run_times": {"this_calculation": ["Our DFT code, B3LYP DFPT Γ-point phonons with their ground state (2 atoms, 6×6×6 k-mesh): 54 s on 16 vCPUs (Intel Xeon).", "Our DFT code, B3LYP single point (2 atoms, 4×4×4 k-mesh): 8 s on 16 vCPUs (Intel Xeon).", "Our DFT code, B3LYP DFPT permittivity and Born charges with their ground state, 2 runs (2 atoms): 12 s (4×4×4 k-mesh) and 27 s (6×6×6 k-mesh) on 16 vCPUs (Intel Xeon).", "Together these used 27 vCPU-minutes."]}}